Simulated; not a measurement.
{"material": "CuPd(110) on V-ended SrVO₃(001) (cubic perovskite structure)", "family": "metal films on metallic oxides", "design": {"metal": "CuPd(110)", "substrate": "SrVO3(001):V"}, "interface": "CuPd(110) on V-ended SrVO₃(001) (cubic perovskite structure)", "metal_structure": "caesium chloride", "model": "A clean film on a clean face, at 0 K. It is strained to a common cell with at least six of its atoms to a layer, and never to a smaller one or a multiple of that, even where the two lattices match, so it usually meets the face at many different sites. The work of adhesion is the work to part them, or twice the metal's surface energy if that is less. The contact angle follows from it by the Young–Dupré equation.", "method": "r²SCAN+rVV10 with PAW at 450 eV, in the DFT code. The learned potential PET-MAD searched for the face's reconstruction and the film's placing, and DFT relaxed the lowest that it found, with the ceramic's lower half held and the film's outer layers rigid. There is no dipole correction. Each material's crystal and surface energy, and an insulator's band edges, were calculated once beforehand, and aren't among this design's timed runs.", "check_against_measurements": {"summary": "No measurement of wetting was found for these crystals, so the values are unchecked. On insulating oxides and halides, the same method's changes were 0.73 J/m² off, against 0.84 for predicting none.", "properties": {}}, "warnings": ["This face's ending names its highest atoms, or an ionic crystal's highest cation, which needn't make up its whole outer plane.", "The film is perfectly ordered, and none of its elements is let gather at a face. Its contact angle is only formal."], "caution": "Some of these results are doubtful; see the notes after them.", "work_of_adhesion_J_per_m2": 1.48, "work_to_part_J_per_m2": 1.48, "work_to_part_before_sides_relax_J_per_m2": 1.64, "work_to_part_by_PET_MAD_J_per_m2": 0.95, "given_back_as_sides_relax_J_per_m2": {"film": 0.06, "ceramic": 0.1}, "contact_angle_degrees": 104, "metal_surface_energy_J_per_m2": 1.95, "ceramic_surface_energy_mean_of_both_faces_J_per_m2": 1.51, "first_layer_above_highest_ceramic_atom_angstrom": 2.17, "first_layer_to_nearest_ceramic_atom": {"Cu–Sr": {"least_angstrom": 4.28, "mean_angstrom": 4.46, "film_atoms": 6, "film_atoms_near_the_least": 5, "near_means_within_angstrom": 0.35}, "Cu–O": {"least_angstrom": 2.07, "mean_angstrom": 2.55, "film_atoms": 6, "film_atoms_near_the_least": 2, "near_means_within_angstrom": 0.35}, "Cu–V": {"least_angstrom": 2.57, "mean_angstrom": 2.78, "film_atoms": 6, "film_atoms_near_the_least": 5, "near_means_within_angstrom": 0.35}, "Pd–Sr": {"least_angstrom": 4.17, "mean_angstrom": 4.42, "film_atoms": 6, "film_atoms_near_the_least": 4, "near_means_within_angstrom": 0.35}, "Pd–O": {"least_angstrom": 2.28, "mean_angstrom": 2.45, "film_atoms": 6, "film_atoms_near_the_least": 4, "near_means_within_angstrom": 0.35}, "Pd–V": {"least_angstrom": 2.52, "mean_angstrom": 2.77, "film_atoms": 6, "film_atoms_near_the_least": 4, "near_means_within_angstrom": 0.35}}, "in_the_top_angstrom_of_a_cell_of_the_bare_face": "2 O and 1 V", "area_angstrom2": 72.9, "film_principal_strains": [0.0176, -0.0406], "angle_as_laid_between_film_shortest_in_plane_bond_and_face_shortest_repeat_degrees": 7.1, "k_mesh": [3, 3, 1], "crystals": ["SrVO₃ is indexed in Pm-3m, with a = 3.818 Å, as DFT relaxed it. It started from the Crystallography Open Database's entry 1512117, which PET-MAD relaxed first.", "CuPd is indexed in Pm-3m, with a = 2.966 Å, as DFT relaxed it. It started from the Crystallography Open Database's entry 9008813, which PET-MAD relaxed first."], "structure_relaxed_by_PET_MAD": {"cell_angstrom": [[3.818, 7.636, 0.0], [-7.636, 3.818, 0.0], [0.0, 0.0, 29.303]], "elements": ["Sr", "Sr", "Sr", "Sr", "Sr", "O", "O", "O", "O", "O", "V", "V", "V", "V", "V", "O", "O", "O", "O", "O", "O", "O", "O", "O", "O", "Sr", "Sr", "Sr", "Sr", "Sr", "O", "O", "O", "O", "O", "V", "V", "V", "V", "V", "O", "O", "O", "O", "O", "O", "O", "O", "O", "O", "Sr", "Sr", "Sr", "Sr", "Sr", "O", "O", "O", "O", "O", "V", "V", "V", "V", "V", "O", "O", "O", "O", "O", "O", "O", "O", "O", "O", "Pd", "Pd", "Pd", "Pd", "Pd", "Pd", "Cu", "Cu", "Cu", "Cu", "Cu", "Cu", "Pd", "Pd", "Pd", "Pd", "Pd", "Pd", "Cu", "Cu", "Cu", "Cu", "Cu", "Cu", "Pd", "Pd", "Pd", "Pd", "Pd", "Pd", "Cu", "Cu", "Cu", "Cu", "Cu", "Cu", "Pd", "Pd", "Pd", "Pd", "Pd", "Pd", "Cu", "Cu", "Cu", "Cu", "Cu", "Cu"], "positions_angstrom": [[-3.818, 3.818, 5.658], [-3.818, 7.636, 5.658], [0.0, 0.0, 5.658], [0.0, 3.818, 5.658], [0.0, 7.636, 5.658], [-1.909, 5.727, 5.5], [-1.909, 9.545, 5.5], [-5.726, 5.727, 5.5], [1.909, 5.727, 5.5], [-1.909, 1.909, 5.5], [-1.908, 5.727, 7.398], [-1.908, 9.545, 7.398], [-5.726, 5.727, 7.398], [1.909, 5.727, 7.398], [-1.908, 1.909, 7.398], [-3.818, 5.727, 7.411], [-3.818, 9.545, 7.411], [0.0, 1.909, 7.411], [0.0, 5.727, 7.411], [-3.818, 1.909, 7.411], [-1.908, 3.818, 7.411], [-1.908, 7.636, 7.411], [-5.726, 3.818, 7.411], [-5.726, 7.636, 7.411], [1.909, 7.636, 7.411], [-3.818, 3.818, 9.326], [-3.818, 7.636, 9.326], [0.0, 0.0, 9.326], [0.0, 3.818, 9.326], [0.0, 7.636, 9.326], [-1.909, 5.727, 9.326], [-1.909, 9.545, 9.326], [-5.727, 5.727, 9.326], [1.909, 5.727, 9.326], [-1.909, 1.909, 9.326], [-1.913, 5.725, 11.245], [-1.908, 9.544, 11.239], [-5.722, 5.719, 11.249], [1.909, 5.732, 11.248], [-1.916, 1.913, 11.243], [-3.82, 5.725, 11.241], [-3.814, 9.545, 11.244], [0.0, 1.908, 11.252], [0.0, 5.729, 11.248], [-3.822, 1.909, 11.236], [-1.91, 3.821, 11.238], [-1.91, 7.639, 11.246], [-5.725, 3.813, 11.242], [1.911, 3.812, 11.253], [1.909, 7.641, 11.245], [-3.826, 3.8, 13.246], [-3.815, 7.639, 13.198], [-7.625, 3.82, 13.194], [0.001, 3.804, 13.175], [-0.022, 7.659, 13.207], [-1.926, 5.737, 13.165], [-1.894, 9.542, 13.194], [-5.719, 5.684, 13.177], [1.927, 5.731, 13.148], [-1.939, 1.938, 13.157], [-1.896, 5.697, 15.03], [-1.976, 9.567, 15.079], [-5.695, 5.795, 15.067], [1.847, 5.734, 15.018], [-1.86, 1.851, 15.035], [-3.836, 5.676, 15.106], [-3.835, 9.538, 15.094], [-0.011, 1.896, 15.022], [0.016, 5.759, 15.026], [-3.773, 1.941, 15.178], [-1.838, 3.858, 15.107], [-1.928, 7.616, 15.14], [-5.762, 3.77, 15.195], [-5.736, 7.631, 15.021], [1.906, 7.647, 15.021], [-2.66, 13.497, 17.512], [-0.626, 17.382, 17.324], [-5.169, 14.828, 17.336], [-3.223, 18.565, 17.411], [-7.654, 16.198, 17.34], [-5.809, 19.799, 17.392], [-2.869, 16.049, 17.461], [-4.875, 12.277, 17.447], [-5.412, 17.341, 17.608], [-7.424, 13.536, 17.226], [-8.097, 18.681, 17.486], [-9.827, 14.831, 17.311], [-1.806, 15.143, 19.62], [-3.652, 11.383, 19.536], [-4.288, 16.439, 19.619], [-6.281, 12.64, 19.534], [-6.881, 17.743, 19.612], [-8.786, 13.875, 19.482], [-4.107, 13.914, 19.547], [-2.035, 17.708, 19.501], [-6.579, 15.186, 19.482], [-4.642, 18.971, 19.554], [-9.046, 16.403, 19.533], [-7.217, 20.273, 19.524], [-2.737, 13.263, 21.706], [-0.828, 17.081, 21.706], [-5.282, 14.536, 21.706], [-3.373, 18.354, 21.706], [-7.827, 15.808, 21.706], [-5.918, 19.626, 21.706], [-3.055, 15.808, 21.706], [-4.964, 11.99, 21.706], [-5.6, 17.081, 21.706], [-7.509, 13.263, 21.706], [-8.145, 18.354, 21.706], [-10.054, 14.536, 21.706], [-1.782, 15.172, 23.803], [-3.691, 11.354, 23.803], [-4.328, 16.445, 23.803], [-6.236, 12.627, 23.803], [-6.873, 17.717, 23.803], [-8.782, 13.899, 23.803], [-4.009, 13.899, 23.803], [-2.1, 17.717, 23.803], [-6.554, 15.172, 23.803], [-4.646, 18.99, 23.803], [-9.1, 16.445, 23.803], [-7.191, 20.262, 23.803]]}, "structure_relaxed_by_DFT": {"cell_angstrom": [[3.818, 7.636, 0.0], [-7.636, 3.818, 0.0], [0.0, 0.0, 29.303]], "elements": ["Sr", "Sr", "Sr", "Sr", "Sr", "O", "O", "O", "O", "O", "V", "V", "V", "V", "V", "O", "O", "O", "O", "O", "O", "O", "O", "O", "O", "Sr", "Sr", "Sr", "Sr", "Sr", "O", "O", "O", "O", "O", "V", "V", "V", "V", "V", "O", "O", "O", "O", "O", "O", "O", "O", "O", "O", "Sr", "Sr", "Sr", "Sr", "Sr", "O", "O", "O", "O", "O", "V", "V", "V", "V", "V", "O", "O", "O", "O", "O", "O", "O", "O", "O", "O", "Pd", "Pd", "Pd", "Pd", "Pd", "Pd", "Cu", "Cu", "Cu", "Cu", "Cu", "Cu", "Pd", "Pd", "Pd", "Pd", "Pd", "Pd", "Cu", "Cu", "Cu", "Cu", "Cu", "Cu", "Pd", "Pd", "Pd", "Pd", "Pd", "Pd", "Cu", "Cu", "Cu", "Cu", "Cu", "Cu", "Pd", "Pd", "Pd", "Pd", "Pd", "Pd", "Cu", "Cu", "Cu", "Cu", "Cu", "Cu"], "positions_angstrom": [[-3.818, 3.818, 5.658], [-3.818, 7.636, 5.658], [0.0, 0.0, 5.658], [0.0, 3.818, 5.658], [0.0, 7.636, 5.658], [-1.909, 5.727, 5.5], [-1.909, 9.545, 5.5], [-5.726, 5.727, 5.5], [1.909, 5.727, 5.5], [-1.909, 1.909, 5.5], [-1.908, 5.727, 7.398], [-1.908, 9.545, 7.398], [-5.726, 5.727, 7.398], [1.909, 5.727, 7.398], [-1.908, 1.909, 7.398], [-3.818, 5.727, 7.411], [-3.818, 9.545, 7.411], [0.0, 1.909, 7.411], [0.0, 5.727, 7.411], [-3.818, 1.909, 7.411], [-1.908, 3.818, 7.411], [-1.908, 7.636, 7.411], [-5.726, 3.818, 7.411], [-5.726, 7.636, 7.411], [1.909, 7.636, 7.411], [-3.818, 3.818, 9.326], [-3.818, 7.636, 9.326], [0.0, 0.0, 9.326], [0.0, 3.818, 9.326], [0.0, 7.636, 9.326], [-1.909, 5.727, 9.326], [-1.909, 9.545, 9.326], [-5.727, 5.727, 9.326], [1.909, 5.727, 9.326], [-1.909, 1.909, 9.326], [-1.915, 5.725, 11.227], [-1.91, 9.541, 11.218], [-5.726, 5.718, 11.235], [1.908, 5.73, 11.233], [-1.916, 1.912, 11.221], [-3.823, 5.723, 11.235], [-3.818, 9.542, 11.236], [-0.003, 1.907, 11.245], [-0.001, 5.728, 11.244], [-3.822, 1.908, 11.227], [-1.913, 3.818, 11.231], [-1.912, 7.636, 11.241], [-5.728, 3.809, 11.232], [1.908, 3.811, 11.252], [1.907, 7.64, 11.237], [-3.825, 3.804, 13.204], [-3.821, 7.643, 13.181], [-7.63, 3.814, 13.184], [-0.005, 3.808, 13.162], [-0.017, 7.653, 13.183], [-1.929, 5.724, 13.148], [-1.898, 9.541, 13.17], [-5.723, 5.67, 13.162], [1.922, 5.737, 13.14], [-1.947, 1.932, 13.144], [-1.912, 5.715, 14.991], [-1.94, 9.569, 15.024], [-5.706, 5.79, 15.029], [1.846, 5.731, 14.991], [-1.868, 1.872, 14.991], [-3.837, 5.682, 15.069], [-3.835, 9.536, 15.059], [-0.012, 1.887, 14.992], [0.002, 5.745, 14.998], [-3.812, 1.927, 15.121], [-1.858, 3.824, 15.064], [-1.936, 7.609, 15.079], [-5.766, 3.767, 15.162], [-5.741, 7.629, 14.996], [1.895, 7.656, 15.018], [-2.67, 13.476, 17.422], [-0.624, 17.344, 17.249], [-5.179, 14.78, 17.267], [-3.216, 18.544, 17.307], [-7.639, 16.174, 17.275], [-5.822, 19.75, 17.302], [-2.884, 16.029, 17.396], [-4.873, 12.232, 17.374], [-5.379, 17.292, 17.536], [-7.438, 13.497, 17.174], [-8.122, 18.641, 17.407], [-9.823, 14.803, 17.243], [-1.784, 15.163, 19.532], [-3.635, 11.39, 19.448], [-4.274, 16.441, 19.544], [-6.257, 12.66, 19.446], [-6.858, 17.768, 19.514], [-8.766, 13.89, 19.409], [-4.07, 13.915, 19.47], [-2.033, 17.73, 19.412], [-6.557, 15.208, 19.414], [-4.612, 18.991, 19.457], [-9.028, 16.428, 19.442], [-7.19, 20.292, 19.441], [-2.723, 13.267, 21.608], [-0.814, 17.085, 21.608], [-5.268, 14.54, 21.608], [-3.359, 18.357, 21.608], [-7.814, 15.812, 21.608], [-5.905, 19.63, 21.608], [-3.041, 15.812, 21.608], [-4.95, 11.994, 21.608], [-5.586, 17.085, 21.608], [-7.495, 13.267, 21.608], [-8.132, 18.357, 21.608], [-10.04, 14.54, 21.608], [-1.769, 15.176, 23.705], [-3.678, 11.358, 23.705], [-4.314, 16.448, 23.705], [-6.223, 12.631, 23.705], [-6.859, 17.721, 23.705], [-8.768, 13.903, 23.705], [-3.996, 13.903, 23.705], [-2.087, 17.721, 23.705], [-6.541, 15.176, 23.705], [-4.632, 18.994, 23.705], [-9.086, 16.448, 23.705], [-7.177, 20.266, 23.705]]}, "notes_on_the_results": {"known_limit": "There is no Hubbard U, and no spin unless the metal is a magnet, so the oxide's metal ions at the cut face may be poorly described. "}, "run_times": ["search of a film's placings with PET-MAD (123 atoms): 108 s on 16 vCPUs (AMD EPYC).", "r²SCAN+rVV10 relaxation of a slab, 5 runs (48 to 123 atoms): 38 to 608 s each on 16 vCPUs (AMD EPYC)."]}